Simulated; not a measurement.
{"formula": "Ag3In(AsO4)2", "space_group": "C2/m", "property": "dielectric response", "method": {"name": "r²SCAN perturbation theory, at 0 K", "program": "dft"}, "notes": ["In our tests on crystals that have gaps under 1.5 eV and no Pb or Bi, the electronic permittivity was up to 40% off.", "The indices and the reflectance, at normal incidence, hold well below the gap and above the vibrations, and the polarisability is by Clausius and Mossotti's relation. A single permittivity is a mean over directions, and the single index and the reflectance follow from the mean electronic permittivity. The principal indices are listed lowest first, and the birefringence is their spread.", "Tensors have x along a and y in the plane of a and b, and a Born tensor is that of the atom at its site's listed position, with a row for each direction of the field. An element's sites are numbered in the structure's order.", "The listed frequencies are harmonic, at Γ and transverse, with each degenerate set given once, and a negative one is imaginary. Stability away from Γ wasn't calculated.", "The remaining notes are on the crystal's structure and ground state.", "r²SCAN puts Cu's and Ag's filled d levels too high, so such a compound's gap is typically 0.8 to 1.5 eV too narrow, and can close."], "caution": "Some of these results are doubtful; see the notes after them.", "structure": {"cell": {"a": 9.048, "b": 5.743, "c": 7.259, "beta": 92.7}, "sites": [["Ag", "2a", 0, 0, 0], ["Ag", "4i", 0.3215, 0, 0.8123], ["In", "2c", 0, 0, 0.5], ["As", "4i", 0.3443, 0, 0.2963], ["O", "4i", 0.2388, 0, 0.4816], ["O", "4i", 0.2386, 0, 0.1002], ["O", "8j", 0.0391, 0.2657, 0.7072]], "relaxed_in": "r²SCAN", "starting_structure": "a calculated one, made by putting other elements into a structure from the Materials Project or the Crystallography Open Database and relaxing it with the learned potential PET-OMat"}, "values": {"static_permittivity": null, "electronic_permittivity": 4.15, "ionic_permittivity": null, "refractive_index": 2.04, "principal_refractive_indices": [2.007, 2.043, 2.062], "birefringence": 0.055, "reflectance_below_the_gap": 0.117, "electronic_polarisability_Å3_per_formula_unit": 23.0, "static_permittivity_tensor": null, "electronic_permittivity_tensor": [[4.2, 0, -0.04], [0, 4.03, 0], [-0.04, 0, 4.23]], "born_charges_e": [{"site": "Ag1", "mean": 1.35, "tensor": [[1.54, 0, 0.04], [0, 1.08, 0], [0.09, 0, 1.41]]}, {"site": "Ag2", "mean": 1.38, "tensor": [[1.36, 0, -0.26], [0, 1.18, 0], [-0.19, 0, 1.61]]}, {"site": "In", "mean": 3.68, "tensor": [[3.79, 0, 0.59], [0, 3.89, 0], [-0.33, 0, 3.37]]}, {"site": "As", "mean": 3.6, "tensor": [[3.63, 0, -0.05], [0, 3.77, 0], [0.26, 0, 3.39]]}, {"site": "O1", "mean": -1.86, "tensor": [[-2.25, 0, 0.51], [0, -1.17, 0], [0.72, 0, -2.15]]}, {"site": "O2", "mean": -1.71, "tensor": [[-1.58, 0, -0.4], [0, -1.33, 0], [-0.4, 0, -2.21]]}, {"site": "O3", "mean": -1.96, "tensor": [[-1.91, -0.5, -0.06], [-0.52, -2.46, -0.2], [-0.13, -0.33, -1.52]]}], "infrared_active_frequencies_cm-1": [-32, 47, 60, 76, 86, 106, 153, 154, 190, 205, 209, 290, 307, 353, 391, 412, 460, 746, 786, 821, 836], "permittivity_that_each_adds": null, "other_optical_frequencies_cm-1": [42, 46, 55, 76, 137, 180, 184, 237, 306, 333, 349, 370, 408, 463, 726, 778, 825, 841], "highest_polar_longitudinal_frequency_cm-1": 874}, "ground_state": {"method": "r²SCAN", "program": "dft", "energy_above_hull_meV_per_atom": 10, "magnetic_order": "none"}, "notes_on_the_results": {"notes": ["The least direct gap is only 1.03 eV in r²SCAN, whose gaps are usually too narrow, so the electronic permittivity and the figures that grow with it may be too large. In our tests r²SCAN's ε∞ was 7% above measurement in GaAs, but 29% in Cu₂O, whose band edge has d states.", "The static permittivity is too unsure to count as a result. A vibration at Γ is imaginary, at 32i cm⁻¹, so in r²SCAN the crystal would distort, unless zero-point motion or heat holds it. The ions' response holds only at a minimum. Moving the atoms along the vibration at 32i cm⁻¹ would lower the space group to C2. From the electrons and the real vibrations alone, the static permittivity would be 13.7 along b, and from 8.77 to 10.2 in the plane of a and c, with a mean of 10.9. That leaves out a polar vibration that came out imaginary or at zero, so a real crystal's value may be far higher for a field along that vibration's dipole.", "The lowest optical vibration's kinetic energy is 57% Ag and 31% O, and the highest one's 81% O and 19% As.", "By site, the lowest vibration's kinetic energy is 56% Ag1 and 25% O2.", "The structure's symmetry forbids piezoelectricity."], "on_the_method": {"known_error": "In our tests against measurements, in r²SCAN, electronic permittivities under 5, in transition metals' compounds, were typically 10% off (4 crystals)."}}, "run_times": {"this_property": ["r²SCAN DFPT Γ-point phonons, permittivity and Born charges with their ground state (14 atoms, 147 k-points, further k-points of its own for the field's response): 87 s on 16 vCPUs (AMD EPYC).", "r²SCAN DFPT Γ-point phonons with their ground state (14 atoms, 480 k-points): 86 s on 16 vCPUs (AMD EPYC).", "Together these used 46 vCPU-minutes."]}}